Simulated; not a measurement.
{"formula": "AgInS2", "space_group": "R-3m", "property": "point defect", "of": {"defect": "Ag on In's site"}, "method": {"name": "r²SCAN supercell at one k-point, searched from several starting structures in PBEsol, corrected for its size, and set against HSE06's band edges", "program": "VASP 6.6.1, with our DFT code for the band edges and the permittivity, and pydefect 0.10.1 for the correction", "known_error": "This sort of defect wasn't checked systematically, but donors' levels deeper than 0.1 eV were 0.4 eV from measured ones on average, and anion vacancies' 0.6 eV; formation energies were 0.5 eV off for Schottky and Frenkel pairs, nearly all in halides, and a like calculation of neutral oxygen vacancies was 0.8 eV off."}, "notes": ["Charges from 0 to −4 were calculated, in a supercell of 48 atoms whose images lie 10.2 Å apart. There, at one mean-value k-point, away from Γ, VASP relaxed 14 defect structures with PBEsol, and then, with r²SCAN, the best at each charge that the defect held. A relaxation stops, often at its first step in the second functional, once it is predicted to gain under 4 meV more in the first or 8 meV in the second, and that gain is counted. One that runs out of steps may have up to 50 meV left. The size correction (after Kumagai and Oba) uses a static permittivity of 17 to 28 by axis. Across a direct gap of only 0.43 eV that permittivity may be too large, and so the correction too small.", "The remaining notes are on the crystal's structure and ground state.", "The measured crystal that matches it was made under high pressure, and may be only metastable at normal pressure.", "A real form can lie above another if it is made at high pressure or temperature. DFT can also misrank two forms, as r²SCAN puts rutile above anatase, and hcp Co above bcc.", "r²SCAN puts Cu's and Ag's filled d levels too high, so such a compound's gap is typically 0.6 to 1.1 eV too narrow, and can close."], "caution": "Some of these results are doubtful; see the notes after them.", "values": {"host_band_gap_eV": 0.91, "stable_charges": [0, -1, -2], "further_charges_may_be_stable": true, "transition_levels": [{"charges": "0/-1", "above_valence_band_eV": 0.25, "below_conduction_band_eV": 0.66}, {"charges": "-1/-2", "above_valence_band_eV": 0.37, "below_conduction_band_eV": 0.54}], "formation_energy_with_fermi_level_at_valence_band_top_eV": {"0": 1.47, "-1": 1.72, "-2": 2.09}, "formation_energy_with_fermi_level_in_mid_gap_eV": 1.19, "growth_for_these_energies": {"favours_the_defect": "most", "chemical_potentials_from_elements_at_0_K_eV": {"Ag": -0.17, "In": -1.94}, "in_equilibrium_with": ["the phases into which the crystal would decompose, in its place", "solid Ag₂S from the Materials Project", "solid AgS₂ (structure by analogy)"]}, "opposite_growth": {"chemical_potentials_from_elements_at_0_K_eV": {"Ag": 0.0, "In": -1.43}, "in_equilibrium_with": ["the phases into which the crystal would decompose, in its place", "elemental Ag", "solid AgIn₅S₈ from the Materials Project"], "adds_to_formation_energy_eV": 0.34}, "unpaired_electrons": {"0": 0, "-1": 1, "-2": 0}}, "structure": {"cell": {"a": 3.787, "c": 19.266}, "sites": [["Ag", "3a", 0, 0, 0], ["In", "3b", 0, 0, 0.5], ["S", "6c", 0, 0, 0.2442]], "relaxed_in": "r²SCAN", "starting_structure": "a calculated one from the Materials Project"}, "ground_state": {"method": "r²SCAN", "program": "our DFT code", "energy_above_hull_meV_per_atom": 44, "magnetic_order": "none"}, "notes_on_the_results": {"notes": ["Aligned by the mean electrostatic potential, HSE06's valence-band top lies 0.45 eV below r²SCAN's, and its conduction-band bottom 0.07 eV above r²SCAN's, whose gap is 0.38 eV with the supercell's settings. Unless it is said below, a deep level stays put while those edges move, so its depth changes by that edge's shift.", "At a charge of 0 and −1 the hole has a wide orbital made of the band's own states, so that hole's energy is counted from the valence-band top, and moves with it from r²SCAN to HSE06.", "At a charge of −2, it has 6 S at 2.59 to 2.90 Å, where In had 6 S at 2.65 Å. At a charge of −1, with one unpaired electron and 43% of the atoms' spin on one Ag and two S, it has 6 S at 2.54 to 2.85 Å, where In had 6 S at 2.65 Å. At a charge of 0, it has 6 S at 2.50 to 3.04 Å, where In had 6 S at 2.65 Å.", "These energies put the crystal 13 meV per atom above its competing phases of other formulas, which is within the functional's error, so it is taken as level with them, which narrows the chemical potentials' range or fixes them.", "The following capture's numbers are only for information, and aren't settled, since a carrier has a wide orbital, which so small a cell confines. At a charge of −1 the defect can capture an electron from the conduction-band bottom, which frees 0.54 eV. The atoms then move, by 1.7 amu^½ Å in mass-weighted distance, and give 0.25 eV to phonons, so the emission peaks at 0.29 eV. Of that relaxation, 0.16 eV is the correction for the cell's size, mostly for the ions' polarisation beyond it. The motion and its forces are only those within the cell. By the forces that set off that motion, the phonons' mean energy is 25 meV, and so the Huang–Rhys factor is 10. That makes the band 0.18 eV wide at half its height in the cold, and 0.28 eV at 300 K. The two states' parabolas cross 0.08 eV up, which is the classical barrier to capture without light. Any error in HSE06's gap passes into these energies.", "Where Ag has a partly filled d or f shell, its levels are less sure, since r²SCAN misplaces such a shell. No run was made at a positive charge, since the search stops where PBEsol shows no level of the defect's own for more holes, so such a state isn't ruled out. Not every starting structure settled in the search for a distortion that traps a hole at a charge of −2, so a lower state at a charge of −1 may have been missed.", "The charge −1 is stable by only 0.06 eV, which is within this method's error, so it may not be stable at all. Only the nearest neighbours are listed, so longer bonds may be left out.", "The remaining notes are on the crystal's structure and ground state.", "The crystal lies 44 meV per atom above another structure of this formula, a measured one (COD 1509402) in space group I-42d."]}, "run_times": {"this_property": ["Our DFT code, r²SCAN single point (4 atoms, 108 k-points): 2 s on 4 vCPUs (AMD EPYC).", "Our DFT code, HSE06 single point with band energies (4 atoms, 196 k-points, bands at 2 k-points): 20 s on 16 vCPUs (AMD EPYC).", "Our DFT code, HSE06 single point (4 atoms, 196 k-points): 10 s on 16 vCPUs (AMD EPYC).", "Our DFT code, r²SCAN single point with band energies (4 atoms, 256 k-points, bands at 4 k-points): 3 s on 4 vCPUs (AMD EPYC).", "Our DFT code, r²SCAN DFPT Γ-point phonons, permittivity and Born charges with their ground state (4 atoms, 500 k-points, 2,916-point k-mesh for the density and further k-points of its own for the field's response): 32 s on 16 vCPUs (AMD EPYC).", "pydefect, finite-size charge corrections, 15 runs: 2 to 3 s each on 4 vCPUs, summing to 36 s.", "Its runs, timed or not, include those on the perfect crystal, and any on an element, but not those behind its hull of competing phases."]}}